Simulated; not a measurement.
{"formula": "Sr3Ca3Au4", "space_group": "Amm2", "property": "surface energy and work function", "of": {"face": "(0 0 1)", "terminations": ["Sr2Au2, with Au at 1.54 Å beneath it as cut", "Au, with Sr at 0.20 Å beneath it as cut"]}, "method": {"name": "r²SCAN on a slab", "program": "dft", "known_error": "In our r²SCAN tests, work functions were 0.2 eV too low on average and up to 0.7 (37 faces of 16 crystals), and five elements' mean surface energies within 21% of measurement; compounds' are untested."}, "notes": ["The surface stress is rough: in our test on one face of a metal, it went from 0.8 to 1.9 N/m with the mesh and the thickness.", "The cut breaks 15.6 Sr–Au (3.29 to 3.35 Å), 9.7 Sr–Ca (3.76 to 3.78 Å), 3.9 Ca–Au (3.30 Å) and 1.9 Au–Au (3.21 Å) bonds per nm², for the two new faces together.", "The slab's two sides differ, so its energy and stress are their means, and any pair of numbers is in the order of the terminations.", "The slab is bare and stoichiometric. A learned potential (PET-OMat) chose its cut and starting positions, from which r²SCAN relaxed it, with its middle held. A reconstruction may have been missed, and no other thickness was tried.", "The values leave out spin–orbit coupling."], "structure": {"cell": {"a": 4.45, "b": 11.527, "c": 11.587}, "sites": [["Sr", "2a", 0, 0, 0], ["Sr", "4d", 0, 0.1635, 0.3409], ["Ca", "2a", 0, 0, 0.6755], ["Ca", "4e", 0.5, 0.2467, 0.5915], ["Au", "2b", 0.5, 0, 0.2054], ["Au", "2b", 0.5, 0, 0.4827], ["Au", "4e", 0.5, 0.1292, 0.835]], "relaxed_in": "r²SCAN", "starting_structure": "a calculated one from the Alexandria database", "slab": {"atoms": 30, "thickness_A": 17.4, "surface_cell": {"a": 4.45, "b": 11.53, "gamma": 90.0}}}, "values": {"mean_surface_energy_J_per_m2": 0.66, "work_function_eV": [2.82, 3.01], "mean_tensile_surface_stress_averaged_over_directions_N_per_m": 0.4, "outer_atoms_move_out_from_slab_middle_A": [{"Sr": 0.02, "Au": -0.3}, {"Au": -0.31}]}, "ground_state": {"method": "r²SCAN", "program": "dft", "energy_above_hull_meV_per_atom": 23, "magnetic_order": "none"}, "notes_on_the_results": {"notes": ["Another cut of this face gives 0.64 J/m², as the mean of its two sides."]}, "run_times": {"this_property": ["The learned potential PET-OMat, first guess at the structure, which DFT may not use (10 atoms): 8 s on 4 vCPUs (AMD EPYC).", "The learned potential PET-OMat, screening and relaxations of candidate slabs, 3 runs (at most 112 atoms): from 52 s (1 face) to 2.7 min (13 faces) on 16 vCPUs, summing to 4.5 min.", "r²SCAN relaxation in a fixed cell, 6 runs (cell with vacuum): from 66 s (20 atoms, 45 k-points, 4 steps) to 3.2 min (40 atoms, 27 k-points, 5 steps) on 16 vCPUs (Intel Xeon), summing to 12 min.", "r²SCAN single point, 10 runs: from 24 s (10 atoms, 728 k-points) to 3.6 min (40 atoms, 52 k-points, cell with vacuum) on 16 vCPUs, summing to 20 min.", "Together these used 9.9 vCPU-hours.", "These runs were for 6 cuts of its faces together."]}}